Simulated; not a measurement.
{"formula": "Tb2Co3Si5", "space_group": "C2/c", "property": "relaxed structure and formation energy", "method": {"name": "r²SCAN", "program": "our DFT code", "known_error": "On magnetic metals in our tests, it missed measured formation enthalpies by 0.08 eV per atom and volumes by 2% on average. Its competing phases and elements may have used one too. Put on one zero, their energies agreed within 0.13 meV per atom in nine of ten, but about one magnetic run in fifty ended in another state."}, "notes": ["A learned potential took the relaxation's first steps, and DFT finished it. No distortion of lower symmetry was looked for, except any that an order of spins or orbitals brings, so the crystal may be unstable against one.", "The hull is built from a list of measured and predicted phases of these elements, in the same method. Most of those were relaxed by a learned potential and then loosely by DFT, which in a few left the potential's cell as it was.", "The states at the Fermi level are averaged over about 0.1 eV.", "A label such as Co1 counts that element's sites, in the structure's order.", "Tb is calculated as trivalent, with its 4f electrons held in the core, so their moment and levels are left out. Its PAW file is pslibrary's, regenerated with an added f projector that was set by agreement with VASP.", "r²SCAN can give a metal moments that are too large, or that the real one lacks, and can choose the wrong order."], "caution": "Some of these results are doubtful; see the notes after them.", "values": {"formation_energy_eV_per_atom": -0.721, "energy_above_hull_meV_per_atom": 0, "band_gap_eV": 0.0, "states_at_fermi_level_per_eV_per_atom": 0.32, "unenhanced_sommerfeld_coefficient_mJ_per_K2_per_mol_of_atoms": 0.76, "density_g_per_cm3": 7.19, "volume_Å3_per_atom": 14.67, "magnetic_order_without_4f_moments": "antiferromagnetic", "kind_of_order_is_decided_in_this_method": false, "net_moment_without_4f_moments_μB_per_formula_unit": 0.0, "dimensions_of_bonding": 3, "is_polar": false, "nearest_neighbours_Å": {"Co–Si": 2.25, "Tb–Si": 2.85}, "neighbours": {"Tb": "10 Si at 2.85 to 3.14 Å and 7 Co at 2.93 to 3.35 Å", "Co1": "6 Si at 2.32 to 2.70 Å, 2 Co at 2.75 Å and 4 Tb (2 at 3.18 and 2 at 3.29 Å)", "Co2": "5 Si at 2.25 to 2.35 Å, 4 Tb at 2.93 to 3.15 Å and 1 Co at 3.01 Å", "Si1": "4 Co (2 at 2.27 and 2 at 2.31 Å), 3 Si (2 at 2.76 and 1 at 2.91 Å) and 4 Tb (2 at 2.91 and 2 at 3.13 Å)", "Si2": "3 Co (2 at 2.35 and 1 at 2.70 Å), 4 Si (2 at 2.50 and 2 at 2.75 Å) and 4 Tb (2 at 2.96 and 2 at 3.09 Å) [1 more Si at 2.91 Å]", "Si3": "3 Co (2 at 2.25 and 1 at 2.41 Å), 4 Si (2 at 2.47 and 2 at 2.75 Å) and 4 Tb (2 at 2.96 and 2 at 3.14 Å)", "Si4": "3 Co (1 at 2.30, 1 at 2.32 and 1 at 2.35 Å), 2 Si at 2.47 and 2.50 Å and 4 Tb at 2.85 to 3.10 Å"}, "shortest_distances_of_other_pairs_Å": {"Tb–Tb": 3.8}, "lowest_mixture_of_other_formulas": [{"formula": "TbCoSi2", "space_group": "P2_1/m", "share_of_atoms": 0.6, "formation_energy_eV_per_atom": -0.762, "structure_is_by_analogy": true}, {"formula": "TbCo2Si2", "space_group": "I4/mmm", "share_of_atoms": 0.25, "formation_energy_eV_per_atom": -0.764, "structure_is_from": "the Materials Project"}, {"formula": "CoSi2", "space_group": "Fm-3m", "share_of_atoms": 0.15, "formation_energy_eV_per_atom": -0.401, "structure_is_from": "the Materials Project"}], "energy_above_that_mixture_meV_per_atom": -12}, "measured": ["Measured: volume 14.81 Å³/atom (diffraction)."], "structure": {"cell": {"a": 10.709, "b": 11.379, "c": 5.491, "beta": 118.74}, "sites": [["Tb", "8f", 0.2344, 0.1349, 0.2363], ["Co", "4e", 0, 0.5045, 0.25], ["Co", "8f", 0.0994, 0.1375, 0.6276], ["Si", "4e", 0, 0.0118, 0.25], ["Si", "4e", 0, 0.2676, 0.25], ["Si", "4e", 0, 0.7162, 0.25], ["Si", "8f", 0.1606, 0.4, 0.1632]], "relaxed_in": "r²SCAN", "before_relaxation": {"source": "a calculated one from the Materials Project", "space_group": "C2/c", "cell": {"a": 10.818, "b": 11.48, "c": 5.527, "beta": 118.69}, "sites": [["Tb", "8f", 0.2339, 0.1355, 0.2369], ["Co", "4e", 0, 0.5039, 0.25], ["Co", "8f", 0.0989, 0.1379, 0.6263], ["Si", "4e", 0, 0.0114, 0.25], ["Si", "4e", 0, 0.27, 0.25], ["Si", "4e", 0, 0.7147, 0.25], ["Si", "8f", 0.1621, 0.4004, 0.1642]]}}, "notes_on_the_results": {"notes": ["The formation energy is relative to hcp Tb (with weak ferromagnetic 5d moments in r²SCAN; another order or stacking of that metal may lie slightly lower), ferromagnetic fcc Co (lower in r²SCAN than its usual form) and diamond Si.", "The TbCoSi₂ in the mixture lies 3 meV per atom below a measured form, which is in space group Cmcm (COD 1534004).", "Another structure of this formula, one from the Materials Project in space group Ibam, lies 4 meV per atom above the crystal, which counts as a tie, and has nearly the same volume.", "The relaxed crystal is itself among the listed phases, one from the Materials Project, and the Materials Project or the COD lists a sample in its space group.", "Formation energies here have false steps from one lanthanide to the next. The energy above the hull mostly cancels these steps. r²SCAN puts the magnetic metals Cr, Fe and Co too low in energy beside many of their compounds, so one that has been made can seem unstable, most of all where that element is among its competing phases. In our tests, the formation energies of CoSb, Co₂P, Zr₂Co, HfCo₂, FeGe, FeSi and Cr₃Si lay about 0.1 to 0.2 eV per atom above measured ones, but those of Pt's alloys with Cr or Fe (CrPt₃, FePt, FePt₃ and Fe₃Pt) lay about as far below. These calculations overstate the lanthanides' contraction. In our r²SCAN tests against measured cells, insulators' volumes were typically 2% too large with Pr or Nd and 1 to 2% too small with Dy to Tm, against 0.5% too large with Y, La or Lu.", "The magnetic order is undecided, since the lowest states are too close to rank with confidence."]}, "run_times": {"relaxation_and_ground_state": ["The learned potential PET-OMat, first guess at the structure, which DFT may not use (20 atoms): 11 s on 4 vCPUs (AMD EPYC).", "Our DFT code, r²SCAN single point (20 atoms, 36 k-points, spin-polarised): 20 s on 4 vCPUs (AMD EPYC).", "Our DFT code, r²SCAN single point, 11 runs: from 7 s (20 atoms, 168 k-points, light settings) to 79 s (40 atoms, 96 k-points, spin-polarised, light settings) on 16 vCPUs (AMD EPYC), summing to 6.4 min.", "Our DFT code, r²SCAN relaxation, 2 runs (spin-polarised): 34 s (20 atoms, 144 k-points, 6 steps) and 1.9 min (40 atoms, 180 k-points, 5 steps) on 16 vCPUs (AMD EPYC).", "Our DFT code, r²SCAN single point, 5 runs (spin-polarised, light settings): from 80 s (40 atoms, 84 k-points) to 4.8 min (20 atoms, 168 k-points) on 16 vCPUs (AMD EPYC), summing to 16 min.", "Our DFT code, r²SCAN single point with band energies (40 atoms, 180 k-points, bands at 138 k-points, spin-polarised): 3.2 min on 16 vCPUs (AMD EPYC).", "Together these used 7.4 vCPU-hours."]}}